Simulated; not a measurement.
{"material": "amorphous SiO₂/largely crystalline HfO₂ with an oxide layer of 50% Mg and 50% Nb, at 10.9×10¹⁴ cations/cm²", "family": "thinner and thicker dipole layers between amorphous silica and largely crystalline hafnia", "design": {"dopant": "Mg", "codopant": "Nb", "share": 50, "cations": 12}, "added_cations_1e14_per_cm2": {"Mg": 5.44, "Nb": 5.44}, "method": "Learned potentials made this structure. NEP89 quenched the two films, and PET-MAD relaxed them, and then, with every mass set to 25 u, melted the middle of the stack at 5000 K, held it at 3200 K for 4.5 ps, cooled it to 1400 K in 9 ps and then to 100 K, and relaxed it. r²SCAN at 500 eV (PAW, Γ point, dipole correction) then relaxed it for up to 12 steps, towards 0.12 eV/Å. Atoms tagged 0 stayed where the potentials put them, and those tagged 2 moved as one body. The undoped stacks' and crystalline oxides' values were calculated beforehand in the DFT code, with the same PAW files. A threshold shift is the vacuum step of a blank, which is the same stack with a layer of HfO₂, less this stack's. The blank's layer has as many cations as this one. What HSE06 adds to the blank is taken from a blank with eight. No cell was tested for whether bonds still join the silica to the hafnia.", "check_against_measurements": "At this dose the method failed its check. With La, Al and Y, mean shifts from the blank were 0.37 V off, where predicting no shift gives 0.29, though the three came out in the measured order. From the stack with no layer, which wasn't the check's zero, they were 0.20 V off. The measured values were interpolated or scaled from other doses, and the other elements and quantities are unchecked at this one. Measured with Mg alone, in other stacks: −0.2 V (Ritzenthaler et al., ICICDT 2015) and −0.5 V (Sato et al., VLSI Symposium 2008), both at unknown doses. No measured shift was compared for Nb.", "limits": "There is no silicon channel, gate metal or fixed charge, and the layer was put at the interface by hand. The potentials have no explicit long-range electrostatics. PET-MAD's energies favour large dipoles more than r²SCAN's do, so it probably exaggerates differences between layers. The slab's free faces can set its gap. The melt's height is fixed by an assumed volume for each oxide, which the added thickness mostly repeats.", "note": "This is one small glass. Its step scatters from glass to glass by 0.6 to 1.2 V, depending on the layer, so only the mean of many is a prediction. A state's shares are as the DFT code divides it among the atoms, and another division would give other shares.", "zero_of_the_shifts": "The blank only adds HfO₂ to HfO₂, which should shift nothing, yet its vacuum step lies 0.41 ± 0.05 V from that of the stack with no layer, for an unknown cause. So the zero of these shifts is unsure by about that much, and those from the blank were mostly more negative than the measured ones. This layer's mean shift is negative from the blank and positive from the stack with no layer, so the calculation doesn't show which way it moves a threshold.", "threshold_shift_of_all_cells_V": {"mean": -0.16, "standard_error": 0.075, "cells": 128, "mean_from_the_stack_with_no_layer": 0.25}, "r2SCAN": {"vacuum_step_hafnia_less_silica_eV": -0.957, "slab_gap_eV": 3.043, "highest_filled_state_shares": {"Si": 0.0, "O": 0.95, "Hf": 0.04, "Mg": 0.0, "Nb": 0.0}, "lowest_empty_state_shares": {"Si": 0.01, "O": 0.32, "Hf": 0.01, "Mg": 0.0, "Nb": 0.65}, "threshold_shift_V": -0.408, "largest_force_left_eV_per_angstrom": 0.114, "dopants": {"Mg": {"effective_coordination_number": 4.47, "oxygen_bond_angstrom": 2.026, "share_of_its_oxygens_on_Si": 0.3, "share_of_its_oxygens_on_Hf": 0.45}, "Nb": {"effective_coordination_number": 4.44, "oxygen_bond_angstrom": 1.898, "share_of_its_oxygens_on_Si": 0.38, "share_of_its_oxygens_on_Hf": 0.29}}, "Si_O_Si_bridges": 41, "oxygens_on_one_Si": 14, "O_O_bonds": 0}, "structure_from_the_learned_potentials": {"cell_angstrom": [10.5, 10.5, 30.0], "elements": "Si O O O O Si Si O O O Si O Si O O Si Si O Si Si O O O O O O O Si O O Si O O O O O O O Si O Si Si O O Si O Si O O O O Si O O O O Si O O O Si O O Si O O Si O O Si Si Si O O O O Hf O O Hf Hf O O O O O Hf O O O O O Hf O O O Hf O O O O O O Hf O O Hf Hf Hf O O O O O Hf O O Hf Hf Hf O O Hf O O Hf O O O O Hf Hf O O Hf O Hf O Hf Hf O Hf Hf O O O Mg O O O O O Mg Nb O O Nb O O Nb Mg O O O Mg Mg O O Nb Mg O O O O Nb O Nb", "tags": "111110100100100011010101010011010011110010011010100100100001111001011011112111211211121112121122212211112122121221111112222221212122112222122222111111111111111111111111111111111", "positions_angstrom": [[0.452, 0.457, 10.957], [8.229, 7.854, 15.475], [3.558, 8.231, 11.684], [3.47, 8.158, 17.38], [7.925, 2.822, 10.902], [1.683, 9.349, 5.87], [9.163, 6.858, 9.538], [3.358, 4.165, 8.465], [4.925, 0.256, 5.627], [8.352, 8.11, 10.103], [9.61, 0.079, 6.054], [5.833, 0.377, 8.094], [4.106, 1.72, 11.307], [0.012, 7.313, 8.746], [5.95, 8.423, 5.298], [5.747, 9.278, 8.364], [8.472, 1.687, 9.892], [0.919, 4.683, 12.562], [7.364, 8.308, 6.142], [7.201, 3.209, 15.058], [2.105, 6.207, 7.713], [9.64, 5.909, 10.784], [8.967, 1.576, 5.876], [7.492, 10.084, 17.336], [4.511, 8.769, 7.418], [5.353, 8.802, 9.84], [7.072, 8.589, 7.725], [4.584, 9.181, 5.824], [7.823, 0.21, 10.284], [3.797, 0.266, 11.863], [1.116, 0.447, 8.175], [5.43, 5.47, 19.184], [8.209, 4.13, 6.566], [3.106, 8.949, 5.146], [7.469, 2.604, 13.548], [5.657, 1.97, 11.623], [3.321, 2.86, 12.182], [4.093, 5.565, 13.06], [8.014, 2.541, 6.798], [8.266, 6.064, 8.466], [8.434, 9.4, 11.059], [0.682, 6.831, 7.341], [0.907, 7.991, 6.263], [7.721, 8.93, 12.454], [5.681, 5.824, 12.641], [1.533, 2.036, 8.16], [6.875, 0.47, 16.126], [8.243, 2.182, 8.37], [1.616, 5.252, 10.215], [2.145, 10.183, 7.181], [6.48, 2.259, 6.39], [3.777, 9.437, 12.749], [10.131, 0.107, 7.611], [10.202, 5.732, 6.685], [8.386, 4.309, 15.426], [7.892, 6.78, 5.973], [8.597, 5.654, 6.916], [3.987, 2.076, 7.2], [8.492, 9.428, 5.734], [5.705, 6.784, 11.351], [0.627, 5.79, 11.391], [3.781, 6.543, 9.623], [10.047, 1.593, 10.202], [5.31, 1.259, 6.831], [0.48, 10.253, 5.175], [3.638, 1.929, 9.786], [3.064, 2.584, 8.398], [1.337, 10.398, 9.688], [6.54, 6.588, 13.776], [2.675, 5.5, 9.033], [4.554, 7.588, 10.574], [6.855, 2.947, 12.092], [1.808, 10.48, 19.313], [2.718, 9.483, 13.988], [1.841, 9.303, 23.04], [8.881, 0.185, 19.418], [7.168, 9.516, 19.371], [10.329, 6.118, 16.97], [8.84, 9.303, 23.038], [2.007, 6.732, 17.331], [1.838, 6.73, 20.685], [3.592, 8.977, 24.853], [5.575, 2.873, 19.085], [1.887, 5.245, 18.976], [0.096, 0.174, 21.22], [1.837, 1.33, 22.838], [10.48, 4.077, 19.472], [0.191, 5.377, 21.104], [5.712, 8.021, 18.779], [5.34, 4.052, 23.038], [7.081, 2.73, 21.105], [8.841, 4.055, 23.042], [5.292, 6.863, 20.729], [5.75, 3.831, 15.17], [3.59, 1.284, 24.793], [0.089, 6.536, 24.803], [3.592, 10.416, 23.322], [7.04, 6.118, 16.996], [7.091, 6.535, 24.798], [1.842, 4.055, 23.037], [0.089, 7.931, 21.027], [6.997, 0.207, 21.115], [3.596, 0.298, 21.25], [5.29, 1.485, 20.711], [0.093, 3.725, 24.852], [7.028, 7.998, 20.898], [5.34, 7.831, 24.428], [0.09, 10.418, 23.323], [7.136, 4.122, 19.665], [7.089, 3.725, 24.854], [0.146, 2.725, 20.947], [0.09, 8.979, 24.852], [8.838, 1.331, 22.842], [3.53, 3.05, 17.521], [3.785, 4.167, 19.116], [1.882, 7.009, 15.298], [0.988, 2.452, 18.523], [8.843, 1.605, 20.776], [8.804, 6.876, 20.702], [8.84, 7.831, 24.429], [8.842, 6.582, 22.844], [3.592, 6.535, 24.8], [5.34, 2.58, 24.428], [5.338, 1.33, 22.842], [0.09, 1.285, 24.795], [1.834, 1.403, 20.738], [7.089, 8.976, 24.853], [1.338, 7.777, 18.89], [5.338, 6.578, 22.845], [3.567, 7.91, 20.498], [8.841, 2.58, 24.428], [1.84, 7.832, 24.432], [8.764, 2.954, 19.185], [3.583, 5.433, 21.127], [0.091, 5.17, 23.329], [5.342, 9.302, 23.036], [3.591, 5.169, 23.327], [7.091, 1.284, 24.799], [0.009, 9.363, 19.524], [7.091, 5.167, 23.326], [1.839, 6.582, 22.848], [1.841, 2.58, 24.424], [7.092, 10.418, 23.325], [3.59, 3.726, 24.852], [7.072, 5.455, 21.211], [0.803, 1.375, 15.578], [1.142, 0.307, 13.996], [10.483, 9.225, 14.515], [7.56, 10.198, 14.848], [7.457, 1.992, 16.125], [0.077, 9.97, 17.427], [5.286, 0.507, 16.069], [4.087, 4.019, 15.99], [0.717, 7.615, 13.997], [8.811, 8.201, 19.111], [8.832, 5.393, 19.31], [6.876, 8.5, 14.087], [2.563, 3.837, 14.822], [3.398, 2.701, 20.434], [5.362, 6.985, 17.255], [9.155, 9.517, 16.125], [5.238, 0.164, 19.128], [5.221, 9.216, 13.483], [3.86, 5.677, 17.089], [3.941, 9.495, 15.822], [4.584, 1.426, 17.649], [6.314, 4.451, 12.153], [1.042, 7.184, 12.131], [8.784, 6.065, 15.978], [3.531, 9.373, 19.13], [2.969, 0.315, 17.032], [9.965, 9.726, 11.42], [9.878, 6.416, 14.288], [5.544, 8.116, 15.793], [1.261, 0.984, 17.281], [1.174, 0.984, 12.243], [2.688, 4.288, 13.13]]}, "structure_after_r2SCAN": {"cell_angstrom": [10.5, 10.5, 30.0], "elements": "Si O O O O Si Si O O O Si O Si O O Si Si O Si Si O O O O O O O Si O O Si O O O O O O O Si O Si Si O O Si O Si O O O O Si O O O O Si O O O Si O O Si O O Si O O Si Si Si O O O O Hf O O Hf Hf O O O O O Hf O O O O O Hf O O O Hf O O O O O O Hf O O Hf Hf Hf O O O O O Hf O O Hf Hf Hf O O Hf O O Hf O O O O Hf Hf O O Hf O Hf O Hf Hf O Hf Hf O O O Mg O O O O O Mg Nb O O Nb O O Nb Mg O O O Mg Mg O O Nb Mg O O O O Nb O Nb", "tags": "111110100100100011010101010011010011110010011010100100100001111001011011112111211211121112121122212211112122121221111112222221212122112222122222111111111111111111111111111111111", "positions_angstrom": [[0.419, 0.464, 10.959], [8.097, 7.84, 15.452], [3.482, 8.22, 11.611], [3.324, 8.066, 17.314], [7.871, 2.817, 10.886], [1.683, 9.349, 5.87], [9.157, 6.864, 9.531], [3.358, 4.165, 8.465], [4.925, 0.256, 5.627], [8.354, 8.117, 10.096], [9.61, 0.079, 6.054], [5.833, 0.377, 8.094], [4.053, 1.698, 11.297], [0.012, 7.313, 8.746], [5.95, 8.423, 5.298], [5.747, 9.278, 8.364], [8.446, 1.684, 9.893], [0.846, 4.69, 12.547], [7.364, 8.308, 6.142], [7.083, 3.145, 15.014], [2.105, 6.207, 7.713], [9.617, 5.886, 10.754], [8.967, 1.576, 5.876], [7.318, 10.025, 17.28], [4.511, 8.769, 7.418], [5.354, 8.793, 9.838], [7.072, 8.589, 7.725], [4.584, 9.181, 5.824], [7.803, 0.205, 10.285], [3.708, 0.257, 11.863], [1.116, 0.447, 8.175], [5.229, 5.414, 19.091], [8.209, 4.13, 6.566], [3.106, 8.949, 5.146], [7.369, 2.542, 13.515], [5.612, 1.91, 11.584], [3.292, 2.878, 12.131], [4.033, 5.569, 13.064], [8.014, 2.541, 6.798], [8.266, 6.064, 8.466], [8.404, 9.396, 11.069], [0.682, 6.831, 7.341], [0.907, 7.991, 6.263], [7.665, 8.902, 12.438], [5.622, 5.793, 12.638], [1.533, 2.036, 8.16], [6.731, 0.428, 16.076], [8.243, 2.182, 8.37], [1.627, 5.263, 10.227], [2.145, 10.183, 7.181], [6.48, 2.259, 6.39], [3.678, 9.401, 12.704], [10.131, 0.107, 7.611], [10.202, 5.732, 6.685], [8.259, 4.255, 15.336], [7.892, 6.78, 5.973], [8.597, 5.654, 6.916], [3.987, 2.076, 7.2], [8.492, 9.428, 5.734], [5.668, 6.79, 11.375], [0.596, 5.794, 11.373], [3.808, 6.52, 9.596], [10.018, 1.601, 10.21], [5.31, 1.259, 6.831], [0.48, 10.253, 5.175], [3.617, 1.897, 9.769], [3.064, 2.584, 8.398], [1.305, 10.401, 9.692], [6.514, 6.518, 13.778], [2.675, 5.5, 9.033], [4.536, 7.581, 10.557], [6.782, 2.911, 12.059], [1.632, 10.415, 19.268], [2.606, 9.426, 13.933], [1.637, 9.28, 22.962], [8.684, 0.138, 19.356], [6.978, 9.472, 19.314], [10.161, 6.053, 16.871], [8.635, 9.28, 22.96], [1.854, 6.661, 17.263], [1.651, 6.701, 20.606], [3.387, 8.954, 24.774], [5.384, 2.812, 18.995], [1.709, 5.185, 18.899], [-0.098, 0.152, 21.137], [1.632, 1.307, 22.76], [10.296, 4.03, 19.443], [0.006, 5.357, 21.028], [5.568, 7.942, 18.691], [5.136, 4.028, 22.96], [6.884, 2.699, 21.026], [8.637, 4.032, 22.964], [5.108, 6.814, 20.65], [5.624, 3.747, 15.137], [3.386, 1.261, 24.715], [-0.115, 6.513, 24.725], [3.388, 10.393, 23.244], [6.891, 6.043, 16.904], [6.886, 6.512, 24.72], [1.637, 4.032, 22.959], [-0.092, 7.904, 20.955], [6.8, 0.173, 21.047], [3.398, 0.269, 21.172], [5.09, 1.435, 20.644], [-0.111, 3.702, 24.774], [6.834, 7.964, 20.833], [5.136, 7.808, 24.35], [-0.115, 10.395, 23.245], [6.948, 4.071, 19.586], [6.885, 3.702, 24.776], [-0.069, 2.712, 20.936], [-0.115, 8.956, 24.774], [8.634, 1.308, 22.764], [3.302, 2.948, 17.468], [3.587, 4.1, 19.059], [1.718, 6.98, 15.245], [0.86, 2.361, 18.597], [8.648, 1.568, 20.705], [8.615, 6.838, 20.626], [8.635, 7.808, 24.351], [8.637, 6.559, 22.766], [3.387, 6.512, 24.722], [5.135, 2.556, 24.35], [5.134, 1.307, 22.764], [-0.114, 1.262, 24.717], [1.63, 1.381, 20.662], [6.884, 8.953, 24.775], [1.142, 7.722, 18.796], [5.134, 6.555, 22.767], [3.383, 7.865, 20.402], [8.636, 2.557, 24.35], [1.635, 7.809, 24.354], [8.588, 2.905, 19.115], [3.39, 5.394, 21.042], [-0.114, 5.147, 23.251], [5.137, 9.278, 22.958], [3.387, 5.146, 23.249], [6.887, 1.261, 24.721], [-0.18, 9.326, 19.458], [6.887, 5.144, 23.248], [1.635, 6.559, 22.769], [1.636, 2.557, 24.346], [6.887, 10.395, 23.247], [3.386, 3.703, 24.774], [6.859, 5.421, 21.123], [0.77, 1.391, 15.581], [1.059, 0.311, 13.992], [10.374, 9.24, 14.502], [7.422, 10.164, 14.8], [7.344, 1.936, 16.087], [-0.08, 9.99, 17.372], [5.142, 0.477, 15.99], [3.955, 3.917, 15.957], [0.584, 7.632, 13.945], [8.629, 8.153, 19.042], [8.647, 5.346, 19.253], [6.77, 8.458, 14.054], [2.464, 3.772, 14.749], [3.223, 2.664, 20.391], [5.214, 6.901, 17.183], [9.022, 9.496, 16.084], [5.061, 0.099, 19.066], [5.12, 9.16, 13.428], [3.704, 5.598, 16.989], [3.82, 9.423, 15.784], [4.441, 1.366, 17.596], [6.217, 4.41, 12.126], [0.982, 7.204, 12.094], [8.634, 6.019, 15.874], [3.343, 9.336, 19.029], [2.858, 0.188, 17.044], [9.934, 9.736, 11.442], [9.73, 6.439, 14.201], [5.42, 8.063, 15.728], [1.177, 0.952, 17.28], [1.14, 0.998, 12.242], [2.622, 4.288, 13.088]]}, "run_times": ["melt and quench of 2 cells with the learned potential PET-MAD, 64 runs (177 atoms): 2,523 to 6,088 s each on 4 vCPUs (AMD EPYC, Intel Xeon).", "r²SCAN relaxation, 128 runs (177 atoms): 108 to 919 s each on 16 vCPUs (AMD EPYC, Intel Xeon).", "HSE06 single point, 4 runs (177 atoms): 481 to 632 s each on 16 vCPUs (AMD EPYC)."]}